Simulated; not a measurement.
{"formula": "Co3Si", "space_group": "P6_3/mmc", "property": "surface energy and work function", "of": {"face": "(1 0 -1 1)", "termination": "2 Co, with CoSi at 0.98 Å beneath it as cut"}, "method": {"name": "r²SCAN on a slab", "program": "dft", "known_error": "In our r²SCAN tests on four faces of Fe and Ni, work functions were 0.25 to 1.0 eV too low, and Fe's mean surface energy matched measurement; other magnets' are untested."}, "notes": ["The slab was started in the crystal's magnetic order, and no other was tried at the face.", "The surface stress is rough: in our test on one face of a metal, it went from 0.8 to 1.9 N/m with the mesh and the thickness.", "The moments are sizes, for each element's outermost atoms, however deep those lie. Each is within a sphere whose radius is about 0.4 of its atom's shortest bond, so a change in that bond at the face changes the value by that alone.", "The cut breaks 34.7 Co–Co (2.42 to 2.49 Å) and 34.7 Co–Si (2.46 Å) bonds per nm², for the two new faces together.", "The slab is bare and stoichiometric. A learned potential (PET-OMat) chose its cut and starting positions, from which r²SCAN relaxed it. A reconstruction may have been missed, and no other thickness was tried.", "The remaining notes are on the crystal's structure and ground state.", "A real form can lie above another if it is made at high pressure or temperature. DFT can also misrank two forms, as r²SCAN puts rutile above anatase, and hcp Co above bcc.", "r²SCAN puts the magnetic metals Cr, Fe and Co too low in energy beside many of their compounds, so one that has been made can seem unstable, most of all where that element is among its competing phases.", "r²SCAN can give a metal moments that are too large, or that the real one lacks, and can choose the wrong order."], "values": {"surface_energy_J_per_m2": 2.24, "work_function_eV": 4.35, "tensile_surface_stress_averaged_over_directions_N_per_m": 1.9, "outer_atoms_move_out_from_slab_middle_A": {"Co": -0.17}, "moment_within_spheres_of_topmost_atoms_μB": {"Co": 1.82}, "their_moment_within_spheres_in_the_crystal_μB": {"Co": 1.43}}, "structure": {"cell": {"a": 4.91, "c": 4.058}, "sites": [["Co", "6h", 0.8311, 0.6622, 0.25], ["Si", "2c", "1/3", "2/3", 0.25]], "relaxed_in": "r²SCAN", "starting_structure": "a calculated one from the Materials Project", "slab": {"atoms": 32, "thickness_A": 11.7, "surface_cell": {"a": 4.91, "b": 6.37, "gamma": 67.3}}}, "ground_state": {"method": "r²SCAN", "program": "dft", "energy_above_hull_meV_per_atom": 96, "magnetic_order": "ferromagnetic"}, "notes_on_the_results": {"notes": ["Another cut of this face gives 2.15 J/m².", "The remaining notes are on the crystal's structure and ground state.", "The crystal lies 96 meV per atom above another structure of this formula, one built by analogy with a form of Fe₃Si, in space group Fm-3m."]}, "run_times": {"this_property": ["The learned potential PET-OMat, first guess at the structure, which DFT may not use (8 atoms): 9 s on 4 vCPUs (Intel Xeon).", "The learned potential PET-OMat, screening and relaxations of candidate slabs, 3 runs (at most 96 atoms): from 27 s (1 face) to 1.7 min (12 faces) on 16 vCPUs, summing to 3.0 min.", "r²SCAN relaxation in a fixed cell, 4 runs (spin-polarised, cell with vacuum): from 5.7 min (24 atoms, 72 k-points, 5 steps) to 17 min (24 atoms, 64 k-points, 5 steps) on 16 vCPUs (AMD EPYC), summing to 42 min.", "r²SCAN single point, 6 runs (spin-polarised): from 97 s (8 atoms, 2,464 k-points) to 11 min (24 atoms, 121 k-points, cell with vacuum) on 16 vCPUs, summing to 30 min.", "r²SCAN single point (8 atoms, 1,936 k-points, spin-polarised): 55 s on 4 vCPUs (AMD EPYC).", "r²SCAN relaxation in a fixed cell, with its SCF unconverged (24 atoms, 64 k-points, spin-polarised, cell with vacuum): 2.5 min on 16 vCPUs (Intel Xeon).", "Together these used 21 vCPU-hours.", "These runs were for 4 cuts of its faces together."]}}